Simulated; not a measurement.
{"formula": "Sr2MnPdO6", "space_group": "R-3", "property": "orbital make-up of the electronic states", "method": {"name": "r²SCAN+U (U = 1.7 eV on Mn), with Löwdin's projections of the states", "program": "our DFT code", "known_error": "In our tests on eleven compounds of Cr to Ni, VASP's U, which acts on other orbitals than our DFT code's, gave the d states 1 to 9 points more of the valence edge, in one made the lowest empty state another band's, and moved the d states' centre up by up to 0.4 eV and the anion's p down by up to 0.6 in the five where those were compared, while another choice of orbitals often changes a share by 10 to 60% of itself."}, "notes": ["Our DFT code projects the states on free atoms' orbitals, made orthogonal by Löwdin's method, and our own script averages over energy, so counts and shares are approximate.", "A shell's centre is the mean energy of the middle 80% of its filled states, over all its element's atoms, and its marks are the means around their 10% and 90% points. Its count includes its share of the bonds, so a formally empty shell has one too.", "What a shell has below the lowest energy that is counted, as in the 2s bands of N, O and F, is left out, so its count can be short.", "Energies are from the valence-band top, and states are counted down to −12 eV. A shell may have gaps between its marks, so its centre is a mean and needn't be a level. Weight in a distant band can pull a mark far out, and the centre too.", "The U lowers the filled states of the shell that it acts on and raises the empty ones, so these figures depend on its size.", "The shares of the highest filled and the lowest empty state are means over any states that are degenerate with them. Those within 0.3 eV can differ, since a flatter band nearby can outweigh that state.", "The rest of the states lies in shells that aren't named, such as most elements' outer s, or in no orbital, as between the atoms. Most metals' empty p shells aren't projected on, so their neighbours' counts and shares take in part of that weight.", "The empty d shell of Sr is projected on for the shares, and not for the counts.", "The d shell of Sr is wide enough to take in part of the neighbours' states, so its weight in the filled states can be too high.", "The remaining notes are on the crystal's structure and ground state.", "In our tests on oxides, the gap in r²SCAN with a U missed measured ones by 0.5 eV on average, and was about as often too wide as too narrow.", "r²SCAN+U can choose the wrong magnetic order, or give one to a crystal that really has none."], "caution": "The crystal's structure or ground state is in some doubt; see the notes after the results.", "structure": {"cell": {"a": 5.54, "c": 13.202}, "sites": [["Sr", "6c", 0, 0, 0.2501], ["Mn", "3a", 0, 0, 0], ["Pd", "3b", 0, 0, 0.5], ["O", "18f", 0.0092, 0.4493, 0.7482]], "relaxed_in": "r²SCAN+U (U = 1.7 eV on Mn)", "starting_structure": "a calculated one from the Alexandria database"}, "values": {"filled_shells": {"Mn 3d": {"electrons_per_atom": 4.8, "centre_eV": -4.09, "lower_mark_eV": -5.8, "upper_mark_eV": -1.1}, "Pd 4d": {"electrons_per_atom": 7.8, "centre_eV": -3.97, "lower_mark_eV": -6.0, "upper_mark_eV": -0.5}, "O 2p": {"electrons_per_atom": 5.0, "centre_eV": -2.41, "lower_mark_eV": -5.4, "upper_mark_eV": -0.5}}, "shares_within_0.3_eV_of_the_valence_band_top_percent": {"O 2p": 69, "Pd 4d": 25, "Sr 4d": 3, "Mn 3d": 2, "the rest": 2}, "shares_within_0.3_eV_of_the_conduction_band_bottom_percent": {"O 2p": 45, "Pd 4d": 24, "Mn 3d": 21, "Sr 4d": 2, "the rest": 7}, "shares_of_the_highest_filled_state_percent": {"O 2p": 68, "Pd 4d": 26, "Sr 4d": 2, "Mn 3d": 2, "the rest": 2}, "shares_of_the_lowest_empty_state_percent": {"O 2p": 46, "Pd 4d": 25, "Mn 3d": 20, "Sr 4d": 3, "the rest": 6}, "other_spins_edge_below_the_valence_band_top_eV": 0.04, "other_spins_edge_above_the_conduction_band_bottom_eV": 0.57, "top_and_bottom_have_opposite_spins": true}, "ground_state": {"method": "r²SCAN+U", "program": "our DFT code", "energy_above_hull_meV_per_atom": 64, "magnetic_order": "ferromagnetic"}, "notes_on_the_results": {"notes": ["The remaining notes are on the crystal's structure and ground state.", "The electrons with a U may settle in several states, and this is the lowest that a search found in this cell."]}, "run_times": {"this_property": ["Our DFT code, r²SCAN+U single point with density of states, 2 runs (10 atoms, 7×7×7 k-mesh, 12×12×12 k-mesh for the density of states, spin-polarised): 31 to 36 s each on 16 vCPUs (AMD EPYC).", "Of these, the runs added for the analysis of the shells (methods run: r²SCAN+U) used 8.3 vCPU-minutes.", "Of these, the runs added for the analysis of the band edges (methods run: r²SCAN+U) used 9.6 vCPU-minutes.", "A calculation may also rest on runs that weren't added for it."]}}